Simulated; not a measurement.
{"formula": "NiRhTeO6", "space_group": "P4_2nm", "property": "relaxed structure and formation energy", "method": {"name": "r²SCAN+U (U = 2.4 eV on Ni)", "program": "dft", "known_error": "On oxides and halides with a U in our tests, it missed measured formation enthalpies by 0.03 eV per atom and volumes by 1% on average. Its competing phases and elements may have used any of our builds. Put on one zero, their energies agreed within 0.13 meV per atom in nine of ten, but about one magnetic run in fifty ended in another state."}, "notes": ["A learned potential took the relaxation's first steps, and DFT finished it. No distortion of lower symmetry was looked for, except any that an order of spins or orbitals brings, so the crystal may be unstable against one.", "The values with spin–orbit coupling rest on a further run, with no atom moved and the spins started along c. All the others leave it out.", "The hull is built from a list of measured and predicted phases of these elements, in the same method. Most of those were relaxed by a learned potential and then loosely by DFT, which in a few left the potential's cell as it was.", "The energies of the metals with a U, and of O₂, F₂ and Cl₂, each have a shift that is fitted to measured formation enthalpies.", "A label such as O1 counts that element's sites, in the structure's order.", "The formation energy is relative to Ni's fitted energy, fcc Rh, trigonal Te and O₂'s fitted energy.", "Our list of phases has no other structure of this formula, so none was compared.", "The magnetic orders were compared without spin–orbit coupling, which is strong on Rh, and can change which is lowest.", "r²SCAN+U can choose the wrong magnetic order, or give one to a crystal that really has none."], "caution": "Some of these results are doubtful; see the notes after them.", "values": {"formation_energy_eV_per_atom": -1.145, "energy_above_hull_meV_per_atom": 20, "band_gap_eV": 0.17, "gap_is_direct": false, "least_direct_gap_eV": 0.24, "density_g_per_cm3": 6.65, "volume_Å3_per_atom": 10.68, "magnetic_order": "ferromagnetic", "kind_of_order_is_decided_in_this_method": false, "net_moment_μB_per_formula_unit": 3.0, "formation_energy_with_spin_orbit_eV_per_atom": -1.139, "band_gap_with_spin_orbit_eV": 0.18, "dimensions_of_bonding": 3, "is_polar": true, "nearest_neighbours_Å": {"Te–O": 1.94, "Rh–O": 1.96, "Ni–O": 2.0}, "neighbours": {"Ni": "6 O (2 at 2.00, 2 at 2.01 and 2 at 2.02 Å) [NiO₆ octahedron, angles 78 to 101°]", "Rh": "6 O (2 at 1.96, 2 at 1.99 and 2 at 2.00 Å) [RhO₆ octahedron, angles 77 to 101°]", "Te": "6 O (2 at 1.94, 2 at 1.95 and 2 at 1.96 Å) [TeO₆ octahedron, angles 79 to 100°]", "O1": "1 Te at 1.95 Å, 1 Rh at 1.99 Å and 1 Ni at 2.00 Å", "O2": "1 Te at 1.96 Å, 1 Rh at 1.96 Å and 1 Ni at 2.02 Å", "O3": "1 Te at 1.94 Å, 1 Rh at 2.00 Å and 1 Ni at 2.01 Å"}, "shortest_distances_of_other_pairs_Å": {"Ni–Rh": 3.07}, "lowest_mixture_of_other_formulas": [{"formula": "NiTeO4", "space_group": "P2_1/c", "share_of_atoms": 0.667, "formation_energy_eV_per_atom": -1.219, "structure_is_from": "the Materials Project"}, {"formula": "RhO2", "space_group": "P4_2/mnm", "share_of_atoms": 0.333, "formation_energy_eV_per_atom": -1.055, "structure_is_from": "the Materials Project"}], "energy_above_that_mixture_meV_per_atom": 20}, "structure": {"cell": {"a": 4.571, "c": 9.202}, "sites": [["Ni", "2a", 0, 0, 0], ["Rh", "2a", 0, 0, 0.3333], ["Te", "2a", 0, 0, 0.667], ["O", "4c", 0.1907, 0.1907, 0.5031], ["O", "4c", 0.1962, 0.1962, 0.8298], ["O", "4c", 0.2003, 0.2003, 0.1677]], "relaxed_in": "r²SCAN+U (U = 2.4 eV on Ni)", "before_relaxation": {"source": "a calculated one from the Alexandria database", "space_group": "P4_2nm", "cell": {"a": 4.637, "c": 9.314}, "sites": [["Ni", "2a", 0, 0, 0], ["Rh", "2a", 0, 0, 0.333], ["Te", "2a", 0, 0, 0.6674], ["O", "4c", 0.1904, 0.1904, 0.5021], ["O", "4c", 0.1951, 0.1951, 0.8301], ["O", "4c", 0.1988, 0.1988, 0.1672]]}}, "notes_on_the_results": {"notes": ["Through its 6 O, Ni shares edges with 1 Rh and 1 Te, and corners with 4 Rh and 4 Te. Through its 6 O, Rh shares edges with 1 Ni and 1 Te, and corners with 4 Ni and 4 Te. Through its 6 O, Te shares edges with 1 Ni and 1 Rh, and corners with 4 Ni and 4 Rh.", "The relaxed crystal is itself among the listed phases, one from Alexandria.", "The magnetic order is undecided, since the lowest states are too close to rank with confidence.", "The gap depends on the order: in r²SCAN+U and on the same k-points, another state, with opposed spins and no net moment, has a gap that is 0.07 eV wider.", "Occupations of the d shells' natural orbitals, out of 1 for each spin, with U = 2.4 eV on Ni: Ni, majority 1.00 × 2, 0.99 × 2, 0.98 and minority 0.99, 0.98 × 2, 0.15 × 2.", "The electrons with a U may settle in several states, and this is the lowest that a search found in this cell.", "The band gap is indirect, from Z to a point near k = (0.46, 0, 0). Both edges of the gap belong to the minority spin. The least direct gap within one spin lies at Γ. Here k is in the reciprocal axes of the conventional cell.", "Spin–orbit coupling changes the gap by at most a third, and on average narrows the direct gaps by under a third of the least one, so the bands are taken not to be inverted by it.", "The crystal has moments on Rh, which has no U, and in our tests on such compounds so narrow a gap in r²SCAN+U was typically a seventh of HSE06's."]}, "run_times": {"relaxation_and_ground_state": ["The learned potential PET-OMat, first guess at the structure, which DFT may not use (18 atoms): 10 s on 4 vCPUs (Intel Xeon).", "r²SCAN+U single point, 13 runs (18 atoms): from 14 s (32 k-points, spin-polarised, light settings) to 50 s (150 k-points, spin-polarised, light settings) on 4 vCPUs (AMD EPYC), summing to 6.8 min.", "r²SCAN+U single point, 15 runs (spin-polarised): from 13 s (36 atoms, 75 k-points, light settings) to 62 s (72 atoms, 32 k-points, light settings) on 16 vCPUs (AMD EPYC), summing to 7.2 min.", "r²SCAN+U search for the lowest filling of the orbitals, 2 runs (18 atoms, 16 k-points, spin-polarised, light settings): 13 to 34 s each on 4 vCPUs (AMD EPYC).", "r²SCAN+U relaxation, 3 runs (spin-polarised): from 20 s (18 atoms, 100 k-points, 5 steps) to 30 s (36 atoms, 75 k-points, 6 steps) on 16 vCPUs (AMD EPYC), summing to 76 s.", "r²SCAN+U single point with band energies, 3 runs (18 atoms, 200 k-points, spin-polarised): from 19 s (bands at 11 k-points) to 31 s (bands at 73 k-points) on 16 vCPUs (AMD EPYC), summing to 72 s.", "r²SCAN+U single point with band energies (18 atoms, 64 k-points, bands at 17 k-points, spin-polarised): 30 s on 4 vCPUs (AMD EPYC).", "r²SCAN+U+SOC single point with band energies, 2 runs (18 atoms, 64 k-points): 93 s (bands at 17 k-points) and 5.0 min (with a search for the band edges over many further k-points) on 16 vCPUs (AMD EPYC).", "Together these used 4.9 vCPU-hours."]}}